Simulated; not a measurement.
{"series": "The ions of Ta(NtBu)(NMe2)ₙ, in the gas", "what_changes": "the number of NMe2 ligands, n", "about": "These values are gathered from the members' own records, and the series may have further members that aren't given here. A pair of members is compared in the methods that have both. The methods disagree on it if two put it in opposite orders, each by more than any stated margin, and it's otherwise too close to tell if one is within that margin. Signs are counted likewise. A percentage is null where the mean size is within the margin. Agreement between methods doesn't show that they're right.", "quantities": [{"quantity": "the vertical ionisation energy, in eV", "methods_and_checks": ["Single points in PySCF, in a triple-zeta basis with diffuse functions (quadruple zeta for CCSD(T)), on ωB97X-D3(BJ) structures, with a shared spin–orbit shift and, unless the value is vertical, zero-point energy. A member may never have been made. The check that follows covers only the members that are marked as within it. On 24 measured vertical ionisation energies of transition metals' compounds (d⁰ and d¹⁰ halides and oxides, metallocenes and two carbonyls), ωB97M-V is off by a mean of 0.22 eV (2.3%), which passes the limit of 5% that was set beforehand, as do its trends."], "members": [{"member": "Ta(NtBu)", "note": "In ωB97M-V, Ta(NtBu)⁺ at the neutral's structure is a mixture of spins (⟨S²⟩ is 0.65, against 0.00 for a pure singlet), and no energy is corrected for that.", "ωB97M-V": 6.89, "PBE0-D3(BJ)": 6.73, "r²SCAN-D4": 6.6, "B2GP-PLYP-D3(BJ)": 6.73, "CCSD(T)": 6.92}, {"member": "Ta(NtBu)(NMe2)", "ωB97M-V": 6.22, "PBE0-D3(BJ)": 5.96, "r²SCAN-D4": 5.89, "B2GP-PLYP-D3(BJ)": 6.02}, {"member": "Ta(NtBu)(NMe2)2", "ωB97M-V": 6.43, "PBE0-D3(BJ)": 6.39, "r²SCAN-D4": 6.44, "B2GP-PLYP-D3(BJ)": 6.25}, {"member": "Ta(NtBu)(NMe2)3", "ωB97M-V": 7.42, "PBE0-D3(BJ)": 6.96, "r²SCAN-D4": 6.69, "B2GP-PLYP-D3(BJ)": 7.13}], "agreement": {"margin": 0.05, "all methods": {"on_each_member's_sign": {"agree": 4, "disagree": 0}, "on_each_pair's_order": {"agree": 6, "disagree": 0}}, "PBE0-D3(BJ) against ωB97M-V": {"on_each_member's_sign": {"agree": 4, "disagree": 0}, "on_each_pair's_order": {"agree": 6, "disagree": 0}, "mean_difference": -0.23, "mean_absolute_difference_as_percent_of_the_mean_size": 3.4, "mean_absolute_difference_in_changes_between_members_as_percent_of_their_mean_size": 33.5}, "r²SCAN-D4 against ωB97M-V": {"on_each_member's_sign": {"agree": 4, "disagree": 0}, "on_each_pair's_order": {"agree": 6, "disagree": 0}, "mean_difference": -0.335, "mean_absolute_difference_as_percent_of_the_mean_size": 5.0, "mean_absolute_difference_in_changes_between_members_as_percent_of_their_mean_size": 55.7}, "B2GP-PLYP-D3(BJ) against ωB97M-V": {"on_each_member's_sign": {"agree": 4, "disagree": 0}, "on_each_pair's_order": {"agree": 6, "disagree": 0}, "mean_difference": -0.207, "mean_absolute_difference_as_percent_of_the_mean_size": 3.1, "mean_absolute_difference_in_changes_between_members_as_percent_of_their_mean_size": 10.1}}}, {"quantity": "the adiabatic ionisation energy, in eV", "methods_and_checks": ["Single points in PySCF, in a triple-zeta basis with diffuse functions (quadruple zeta for CCSD(T)), on ωB97X-D3(BJ) structures, with a shared spin–orbit shift and, unless the value is vertical, zero-point energy. A member may never have been made. Each ion has the lowest form that any start reached. Other isomers weren't searched for, and may lie lower. The check that follows covers only the members that are marked as within it. On 23 measured adiabatic ionisation energies of transition metals' compounds (small oxides, carbonyls, Cp compounds and three monofluorides), ωB97M-V is off by a mean of 0.22 eV (2.9%), which passes the limit of 5% that was set beforehand, as do its trends."], "members": [{"member": "Ta(NtBu)", "note": "The methods disagree on the spin of Ta(NtBu)⁺: the triplet is lower in PBE0-D3(BJ) and r²SCAN-D4, by up to 0.06 eV. The relaxed Ta(NtBu)⁺ is taken as the singlet in every method. In ωB97M-V, Ta(NtBu)⁺ is a mixture of spins (⟨S²⟩ is 0.63, against 0.00 for a pure singlet), and no energy is corrected for that.", "ωB97M-V": 6.89, "PBE0-D3(BJ)": 6.74, "r²SCAN-D4": 6.64, "B2GP-PLYP-D3(BJ)": 6.77, "CCSD(T)": 6.97}, {"member": "Ta(NtBu)(NMe2)", "ωB97M-V": 6.11, "PBE0-D3(BJ)": 5.87, "r²SCAN-D4": 5.8, "B2GP-PLYP-D3(BJ)": 5.93}, {"member": "Ta(NtBu)(NMe2)2", "ωB97M-V": 5.95, "PBE0-D3(BJ)": 5.83, "r²SCAN-D4": 5.83, "B2GP-PLYP-D3(BJ)": 5.67}, {"member": "Ta(NtBu)(NMe2)3", "ωB97M-V": 7.1, "PBE0-D3(BJ)": 6.81, "r²SCAN-D4": 6.63, "B2GP-PLYP-D3(BJ)": 7.11}], "agreement": {"margin": 0.05, "all methods": {"on_each_member's_sign": {"agree": 4, "disagree": 0}, "on_each_pair's_order": {"agree": 4, "disagree": 0, "too_close_to_tell": 2}}, "PBE0-D3(BJ) against ωB97M-V": {"on_each_member's_sign": {"agree": 4, "disagree": 0}, "on_each_pair's_order": {"agree": 5, "disagree": 0, "too_close_to_tell": 1}, "mean_difference": -0.2, "mean_absolute_difference_as_percent_of_the_mean_size": 3.1, "mean_absolute_difference_in_changes_between_members_as_percent_of_their_mean_size": 14.2}, "r²SCAN-D4 against ωB97M-V": {"on_each_member's_sign": {"agree": 4, "disagree": 0}, "on_each_pair's_order": {"agree": 4, "disagree": 0, "too_close_to_tell": 2}, "mean_difference": -0.288, "mean_absolute_difference_as_percent_of_the_mean_size": 4.4, "mean_absolute_difference_in_changes_between_members_as_percent_of_their_mean_size": 26.2}, "B2GP-PLYP-D3(BJ) against ωB97M-V": {"on_each_member's_sign": {"agree": 4, "disagree": 0}, "on_each_pair's_order": {"agree": 6, "disagree": 0}, "mean_difference": -0.143, "mean_absolute_difference_as_percent_of_the_mean_size": 2.3, "mean_absolute_difference_in_changes_between_members_as_percent_of_their_mean_size": 22.0}}}, {"quantity": "the adiabatic electron affinity, in eV", "methods_and_checks": ["Single points in PySCF, in a triple-zeta basis with diffuse functions (quadruple zeta for CCSD(T)), on ωB97X-D3(BJ) structures, with a shared spin–orbit shift and, unless the value is vertical, zero-point energy. A member may never have been made. Each ion has the lowest form that any start reached. Other isomers weren't searched for, and may lie lower. The check that follows covers only the members that are marked as within it. On 36 measured adiabatic electron affinities of transition metals' compounds (mostly oxides and carbonyls, with only two halides), ωB97M-V is off by a mean of 0.20 eV (9.8%), which passes the limit of 12% that was set beforehand, as do its trends."], "members": [{"member": "Ta(NtBu)", "note": "In the reference determinant of CCSD(T), Ta(NtBu)⁻ is a mixture of spins (⟨S²⟩ is 2.20, against 2.00 for a pure triplet), which makes CCSD(T) and B2GP-PLYP-D3(BJ) less sure.", "ωB97M-V": 0.41, "PBE0-D3(BJ)": 0.55, "r²SCAN-D4": 0.63, "B2GP-PLYP-D3(BJ)": 0.22, "CCSD(T)": 0.5}, {"member": "Ta(NtBu)(NMe2)", "ωB97M-V": 0.67, "PBE0-D3(BJ)": 0.58, "r²SCAN-D4": 0.57, "B2GP-PLYP-D3(BJ)": 0.48}, {"member": "Ta(NtBu)(NMe2)2", "ωB97M-V": 0.52, "PBE0-D3(BJ)": 0.43, "r²SCAN-D4": 0.43, "B2GP-PLYP-D3(BJ)": 0.54}, {"member": "Ta(NtBu)(NMe2)3", "note": "In ωB97M-V the anion lies above the neutral and a free electron, so it's at best metastable.", "ωB97M-V": -0.32, "PBE0-D3(BJ)": -0.38, "r²SCAN-D4": -0.34, "B2GP-PLYP-D3(BJ)": -0.55}], "agreement": {"margin": 0.05, "all methods": {"on_each_member's_sign": {"agree": 4, "disagree": 0}, "on_each_pair's_order": {"agree": 3, "disagree": 3}}, "PBE0-D3(BJ) against ωB97M-V": {"on_each_member's_sign": {"agree": 4, "disagree": 0}, "on_each_pair's_order": {"agree": 4, "disagree": 1, "too_close_to_tell": 1}, "mean_difference": -0.025, "mean_absolute_difference_as_percent_of_the_mean_size": 19.8, "mean_absolute_difference_in_changes_between_members_as_percent_of_their_mean_size": 23.4}, "r²SCAN-D4 against ωB97M-V": {"on_each_member's_sign": {"agree": 4, "disagree": 0}, "on_each_pair's_order": {"agree": 4, "disagree": 2}, "mean_difference": 0.0025, "mean_absolute_difference_as_percent_of_the_mean_size": 22.4, "mean_absolute_difference_in_changes_between_members_as_percent_of_their_mean_size": 33.4}, "B2GP-PLYP-D3(BJ) against ωB97M-V": {"on_each_member's_sign": {"agree": 4, "disagree": 0}, "on_each_pair's_order": {"agree": 5, "disagree": 1}, "mean_difference": -0.148, "mean_absolute_difference_as_percent_of_the_mean_size": 32.8, "mean_absolute_difference_in_changes_between_members_as_percent_of_their_mean_size": 24.4}}}, {"quantity": "the peak of the total cross section for ionisation by electrons, in Å²", "methods_and_checks": ["The binary-encounter-Bethe (BEB) model, on PySCF's Hartree–Fock orbitals with its threshold moved to DFT's ionisation energy, or on G₀W₀'s levels from ωB97X-D3(BJ). Both have core potentials beyond Ne. On 1 measured peak cross section of a transition metal's compound, BEB on Hartree–Fock's levels is off by 0.30 Å² (2.0%), but that is too few to judge."], "members": [{"member": "Ta(NtBu)", "BEB on Hartree–Fock's levels": 18.8, "BEB on G₀W₀'s levels": 21.1}, {"member": "Ta(NtBu)(NMe2)", "BEB on Hartree–Fock's levels": 26.0, "BEB on G₀W₀'s levels": 29.5}, {"member": "Ta(NtBu)(NMe2)2", "BEB on Hartree–Fock's levels": 33.1, "BEB on G₀W₀'s levels": 38.2}, {"member": "Ta(NtBu)(NMe2)3", "BEB on Hartree–Fock's levels": 40.2, "BEB on G₀W₀'s levels": 46.8}], "agreement": {"BEB on G₀W₀'s levels against BEB on Hartree–Fock's levels": {"on_each_member's_sign": {"agree": 4, "disagree": 0}, "on_each_pair's_order": {"agree": 6, "disagree": 0}, "mean_difference": 4.37, "mean_absolute_difference_as_percent_of_the_mean_size": 14.8, "mean_absolute_difference_in_changes_between_members_as_percent_of_their_mean_size": 20.3}}}, {"quantity": "the mean static electronic polarisability, in Å³", "methods_and_checks": ["ωB97M-V without its VV10 term, in PySCF, with all electrons in x2c-TZVPPall and diffuse functions. The polarisability is the electronic part alone, from the dipole in small static fields. The check that follows covers only the members that are marked as within it. On 16 measured polarisabilities (of hydrides, halides, three metallocenes and OsO4), ωB97M-V is off by a mean of 0.31 Å³ (3.6%), which passes the limit of 6% that was set beforehand, as do its trends."], "members": [{"member": "Ta(NtBu)", "ωB97M-V": 20.7}, {"member": "Ta(NtBu)(NMe2)", "ωB97M-V": 25.3}, {"member": "Ta(NtBu)(NMe2)2", "ωB97M-V": 26.9}, {"member": "Ta(NtBu)(NMe2)3", "ωB97M-V": 31.2}]}]}